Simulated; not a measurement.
{"material": "Zr₅Pb₃ on diamond(110)", "family": "contacts to diamond", "design": {"semiconductor": "diamond", "face": "(110)", "contact": "Zr5Pb3", "termination": null}, "name": "Zr₅Pb₃ on diamond(110)", "semiconductor": "diamond", "semiconductor_face": "(110)", "contact": "Zr5Pb3", "contact_structure": "relaxed from COD 1522609", "contact_space_group": "P6_3/mcm", "spin": "none, so any magnetic order is left out", "terminating_element": null, "segregated_element": null, "method": "Periodic cells of alternating semiconductor and contact, each with two interfaces and its own orientation of the contact, which takes the strain. The learned potential PET-MAD chose each cell's endings and arrangement. Our DFT code then relaxed all but the semiconductor's middle in r²SCAN (PAW, 480 eV). A barrier joins r²SCAN's Fermi level to the bulk's HSE06 band edges through the electrostatic potential in that middle, with spin–orbit coupling in the valence edge. It and the interface energy are means of the cell's two interfaces. The interface energy is against the bulk semiconductor and the strained contact, whose strain energy is the learned potential's, at the chemical potentials given, which are in the middle of any range that is left free, and against the pure element for any added atoms. That with no reservoir has each cell at the potentials that favour it least, of those that the two crystals allow. A relaxation has settled once its forces are under 0.12 eV/Å and the next step promises under 0.03 eV, or once they are under 0.35 eV/Å and two steps have gained under 0.03 eV.", "check_against_measurements": {"summary": "This method failed its comparison with measurements on such contacts. Against published hole barriers of 38 contacts on bare or terminated diamond, it was 0.62 eV off (root mean square), and 0.31 eV too high on average. The difference between two contacts or terminations was 0.66 eV off, which ties with the 0.67 eV of predicting none. Compounds and interface energies are unchecked. That comparison came before terminated faces were made to keep their order, and a rerun of most of those cases was no better. The calculated gap is 5.30 eV, against a measured 5.47 (as quoted by Baumann and Nemanich, Journal of Applied Physics 83, 2072, 1998). So these values are this method's, and aren't known to be a real contact's.", "properties": {}}, "notes": ["with one cell, the barrier is that of the arrangement found, and another search could give a different one", "every interface is clean and at 0 K; the search lets the outer 3 to 4 Å of each crystal mix, which for a reactive metal can take up most or all of the contact, as that may be only 11 Å thick", "the search is short and can miss the lowest arrangement, and the barriers have no image lowering or band bending", "the k-mesh is shifted to leave out the zone's centre, so states at a band's very edge aren't sampled; a negative barrier means that the Fermi level lies in the band, and its size is rough", "VASP supplied the band edges' small steps from the k-mesh to the true extrema, and the spin–orbit shift"], "electron_barrier_eV": 4.07, "hole_barrier_eV": 1.22, "hse06_band_gap_eV": 5.3, "interface_energy_J_per_m2": 2.86, "interface_energy_with_no_reservoir_J_per_m2": 2.98, "values_are": "means over the cells", "cells_without_a_result": 0, "barrier_standard_error_eV": 0.14, "barrier_standard_error_is": "from the 0.14 eV by which such a contact's cells usually scatter", "chemical_potentials_against_the_elements_eV": {"C": 0.0, "Zr": -0.31, "Pb": -0.51}, "cells": [{"contact_face": "(10-10)", "contact_strains_percent": [5.1, 1.1], "area_angstrom2": 53.8, "formula": "C168Pb14Zr26", "electron_barrier_eV": 4.07, "hole_barrier_eV": 1.22, "interface_energy_J_per_m2": 2.86, "rough_electron_barriers_at_the_semiconductors_upper_and_lower_faces_from_the_field_in_its_middle_eV": [4.2, 3.95], "k_mesh": [4, 4, 1], "largest_force_eV_per_angstrom": 0.255, "relaxation_settled": true, "thickest_mixed_layer_angstrom": 0.0, "contact_atoms": 40, "contact_atoms_over_3.6_angstrom_from_the_semiconductors": 28, "structure_from_the_learned_potential": {"lattice_angstrom": [[5.035, 3.561, 0.0], [-5.035, 7.121, 0.0], [-1.944, -0.111, 35.492]], "species": ["Zr", "Zr", "Pb", "Pb", "Pb", "Pb", "Zr", "Zr", "Zr", "Zr", "C", "C", "C", "C", "C", "C", "C", "C", "C", "C", "C", "C", "C", "C", "C", "C", "C", "C", "C", "C", "C", "C", "C", "C", "C", "C", "C", "C", "C", "C", "C", "C", "C", "C", "C", "C", "C", "C", "C", "C", "C", "C", "C", "C", "C", "C", "C", "C", "C", "C", "C", "C", "C", "C", "C", "C", "C", "C", "C", "C", "C", "C", "C", "C", "C", "C", "C", "C", "C", "C", "C", "C", "C", "C", "C", "C", "C", "C", "C", "C", "C", "C", "C", "C", "C", "C", "C", "C", "C", "C", "C", "C", "C", "C", "C", "C", "C", "C", "C", "C", "C", "C", "C", "C", "C", "C", "C", "C", "C", "C", "C", "C", "C", "C", "C", "C", "C", "C", "C", "C", "C", "C", "C", "C", "C", "C", "C", "C", "C", "C", "C", "C", "C", "C", "C", "C", "C", "C", "C", "C", "C", "C", "C", "C", "C", "C", "C", "C", "C", "C", "C", "C", "C", "C", "C", "C", "C", "C", "C", "C", "C", "C", "C", "C", "C", "C", "C", "C", "Zr", "Zr", "Zr", "Zr", "Zr", "Zr", "Pb", "Pb", "Pb", "Pb", "Zr", "Zr", "Zr", "Zr", "Zr", "Zr", "Pb", "Pb", "Pb", "Pb", "Zr", "Zr", "Zr", "Zr", "Zr", "Pb", "Zr", "Pb", "Zr", "Zr"], "cartesian_positions_angstrom": [[0.618, 7.556, -12.831], [-1.9, 5.775, -12.76], [0.875, 4.357, -12.45], [-4.666, 7.2, -12.452], [-2.252, 3.384, -10.798], [-1.554, 8.191, -10.82], [3.121, 4.006, -10.233], [0.61, 2.21, -9.992], [-0.088, 5.459, -9.818], [-3.707, 6.109, -9.81], [-0.006, 3.596, -8.205], [-3.779, 7.968, -8.204], [1.26, 4.439, -8.188], [-0.009, 0.01, -8.181], [0.006, 7.132, -8.179], [3.793, 4.419, -8.163], [1.252, 7.996, -8.177], [2.488, 3.584, -8.158], [-1.258, 4.452, -8.146], [-2.524, 7.116, -8.142], [-1.257, 7.872, -8.107], [-2.522, 3.69, -8.107], [-1.268, 8.906, -6.967], [2.527, 6.225, -6.962], [2.51, 2.651, -6.952], [-1.261, 1.788, -6.954], [1.25, 1.784, -6.942], [-0.009, 2.663, -6.939], [-0.009, 9.766, -6.926], [1.272, 5.366, -6.935], [0.009, 6.222, -6.9], [-3.784, 5.346, -6.904], [-1.255, 5.358, -6.894], [-2.525, 6.213, -6.885], [-3.78, 8.008, -5.669], [2.509, 3.56, -5.674], [5.027, 3.559, -5.664], [3.77, 4.448, -5.674], [-0.0, 3.563, -5.668], [1.257, 4.457, -5.668], [-1.26, 8.004, -5.653], [-2.515, 3.574, -5.658], [-2.52, 7.124, -5.646], [0.003, 7.124, -5.651], [-1.256, 4.457, -5.648], [1.258, 8.013, -5.652], [-1.265, 8.907, -4.403], [-0.002, 2.668, -4.405], [1.253, 1.781, -4.407], [2.521, 6.228, -4.408], [-1.261, 1.777, -4.412], [2.514, 2.67, -4.409], [-0.007, 9.79, -4.4], [1.264, 5.344, -4.401], [0.0, 6.23, -4.397], [-2.514, 6.233, -4.393], [-1.258, 5.343, -4.391], [-3.775, 5.348, -4.396], [-2.518, 7.121, -3.147], [1.259, 8.011, -3.147], [2.518, 3.561, -3.147], [-3.777, 8.011, -3.147], [0.0, 3.561, -3.147], [3.777, 4.451, -3.147], [0.0, 7.121, -3.147], [-1.259, 4.451, -3.147], [0.0, 0.0, -3.147], [-1.259, 8.011, -3.147], [-2.518, 3.561, -3.147], [1.259, 4.451, -3.147], [-1.259, 8.902, -1.888], [-2.518, 6.231, -1.888], [3.777, 5.341, -1.888], [2.518, 2.67, -1.888], [1.259, 5.341, -1.888], [0.0, 2.67, -1.888], [-3.777, 5.341, -1.888], [0.0, 6.231, -1.888], [1.259, 1.78, -1.888], [0.0, 9.792, -1.888], [-1.259, 5.341, -1.888], [2.518, 6.231, -1.888], [0.0, 0.0, -0.629], [-1.259, 8.011, -0.629], [0.0, 3.561, -0.629], [3.777, 4.451, -0.629], [-2.518, 3.561, -0.629], [1.259, 4.451, -0.629], [-2.518, 7.121, -0.629], [1.259, 8.011, -0.629], [2.518, 3.561, -0.629], [1.259, 0.89, -0.629], [0.0, 7.121, -0.629], [-1.259, 4.451, -0.629], [1.259, 1.78, 0.629], [0.0, 9.792, 0.629], [1.259, 5.341, 0.629], [0.0, 2.67, 0.629], [-1.259, 5.341, 0.629], [2.518, 6.231, 0.629], [-1.259, 8.902, 0.629], [-2.518, 6.231, 0.629], [-1.259, 1.78, 0.629], [2.518, 2.67, 0.629], [-3.777, 5.341, 0.629], [0.0, 6.231, 0.629], [2.518, 3.561, 1.888], [1.259, 0.89, 1.888], [-2.518, 3.561, 1.888], [1.259, 4.451, 1.888], [0.0, 7.121, 1.888], [-1.259, 4.451, 1.888], [0.0, 0.0, 1.888], [-1.259, 8.011, 1.888], [0.0, 3.561, 1.888], [3.777, 4.451, 1.888], [-2.518, 7.121, 1.888], [1.259, 8.011, 1.888], [-1.259, 1.78, 3.147], [2.518, 2.67, 3.147], [-1.259, 5.341, 3.147], [2.518, 6.231, 3.147], [-3.777, 5.341, 3.147], [0.0, 6.231, 3.147], [1.259, 1.78, 3.147], [0.0, 9.792, 3.147], [1.259, 5.341, 3.147], [0.0, 2.67, 3.147], [-1.259, 8.902, 3.147], [-2.518, 6.231, 3.147], [-0.009, -0.001, 4.408], [-1.268, 4.452, 4.396], [-2.525, 3.557, 4.403], [1.251, 8.008, 4.405], [2.505, 3.562, 4.404], [-3.782, 8.007, 4.398], [3.766, 4.453, 4.406], [-0.007, 3.562, 4.403], [-2.524, 7.122, 4.403], [-0.009, 7.123, 4.4], [1.247, 4.454, 4.41], [-1.267, 8.013, 4.408], [-1.265, 5.337, 5.646], [-1.266, 1.771, 5.666], [1.252, 8.905, 5.67], [2.514, 6.234, 5.672], [1.256, 5.345, 5.675], [-2.523, 6.231, 5.655], [-0.007, 6.232, 5.661], [-0.007, 9.795, 5.674], [1.248, 1.78, 5.659], [2.502, 2.676, 5.676], [-0.007, 2.665, 5.662], [-1.269, 8.911, 5.667], [-1.266, 4.431, 6.9], [-0.015, 3.567, 6.931], [2.512, 7.13, 6.936], [-0.012, 7.137, 6.93], [1.254, 7.995, 6.936], [-2.515, 7.141, 6.918], [1.248, 4.434, 6.954], [3.773, 4.442, 6.94], [-3.778, 8.011, 6.933], [0.0, 0.019, 6.94], [2.515, 3.578, 6.951], [-1.264, 8.012, 6.944], [-1.258, 5.361, 8.042], [-1.261, 1.823, 8.101], [-2.494, 6.183, 8.141], [-0.02, 6.178, 8.16], [-0.015, 2.651, 8.179], [-1.254, 8.942, 8.145], [2.51, 6.196, 8.178], [1.249, 5.349, 8.2], [1.25, 1.832, 8.195], [-3.761, 5.352, 8.186], [0.022, 9.775, 8.188], [2.523, 2.654, 8.198], [-3.562, 7.321, 9.85], [1.148, 7.193, 9.902], [1.224, 3.63, 10.073], [-1.26, 5.466, 10.138], [-1.176, 9.536, 10.228], [-1.341, 2.114, 10.216], [-3.798, 5.567, 12.288], [-1.35, 7.442, 12.339], [-0.64, 3.804, 12.728], [2.99, 3.886, 12.756], [0.989, 1.36, 12.818], [1.293, 6.256, 12.903], [-0.688, 9.206, 14.731], [-1.922, 5.621, 14.74], [-1.327, 2.071, 15.214], [1.186, 3.85, 15.25], [0.95, 6.886, 15.774], [-3.583, 7.942, 15.721], [-1.04, 4.329, 17.333], [3.427, 3.382, 17.322], [-3.842, 5.646, 17.704], [-1.327, 7.422, 17.703], [1.825, 5.604, 18.463], [0.564, 2.093, 18.416], [3.722, 2.967, 20.197], [-3.11, 7.278, 20.192], [-1.346, 4.777, 20.201], [0.459, 7.591, 20.192], [1.762, 5.603, 21.877], [0.625, 2.185, 21.838]]}, "structure_relaxed_in_r2scan": {"lattice_angstrom": [[5.035, 3.561, 0.0], [-5.035, 7.121, 0.0], [-1.937, -0.192, 35.528]], "species": ["Zr", "Zr", "Pb", "Pb", "Pb", "Pb", "Zr", "Zr", "Zr", "Zr", "C", "C", "C", "C", "C", "C", "C", "C", "C", "C", "C", "C", "C", "C", "C", "C", "C", "C", "C", "C", "C", "C", "C", "C", "C", "C", "C", "C", "C", "C", "C", "C", "C", "C", "C", "C", "C", "C", "C", "C", "C", "C", "C", "C", "C", "C", "C", "C", "C", "C", "C", "C", "C", "C", "C", "C", "C", "C", "C", "C", "C", "C", "C", "C", "C", "C", "C", "C", "C", "C", "C", "C", "C", "C", "C", "C", "C", "C", "C", "C", "C", "C", "C", "C", "C", "C", "C", "C", "C", "C", "C", "C", "C", "C", "C", "C", "C", "C", "C", "C", "C", "C", "C", "C", "C", "C", "C", "C", "C", "C", "C", "C", "C", "C", "C", "C", "C", "C", "C", "C", "C", "C", "C", "C", "C", "C", "C", "C", "C", "C", "C", "C", "C", "C", "C", "C", "C", "C", "C", "C", "C", "C", "C", "C", "C", "C", "C", "C", "C", "C", "C", "C", "C", "C", "C", "C", "C", "C", "C", "C", "C", "C", "C", "C", "C", "C", "C", "C", "Zr", "Zr", "Zr", "Zr", "Zr", "Zr", "Pb", "Pb", "Pb", "Pb", "Zr", "Zr", "Zr", "Zr", "Zr", "Zr", "Pb", "Pb", "Pb", "Pb", "Zr", "Zr", "Zr", "Zr", "Zr", "Pb", "Zr", "Pb", "Zr", "Zr"], "cartesian_positions_angstrom": [[0.631, 7.561, -12.923], [-1.886, 5.78, -12.885], [0.888, 4.405, -12.461], [-4.654, 7.159, -12.47], [-2.165, 3.364, -11.035], [-1.61, 8.201, -11.043], [3.158, 4.0, -10.237], [0.634, 2.227, -10.024], [-0.102, 5.485, -9.809], [-3.673, 6.086, -9.809], [-0.0, 3.61, -8.22], [-3.775, 7.96, -8.221], [1.261, 4.463, -8.17], [-0.004, -0.01, -8.174], [0.006, 7.132, -8.153], [3.81, 4.432, -8.176], [1.255, 7.996, -8.155], [2.484, 3.582, -8.176], [-1.271, 4.455, -8.154], [-2.504, 7.116, -8.153], [-1.246, 7.848, -8.025], [-2.528, 3.72, -8.024], [-1.26, 8.913, -6.969], [2.524, 6.218, -6.965], [2.512, 2.658, -6.968], [-1.249, 1.792, -6.967], [1.256, 1.782, -6.96], [0.006, 2.669, -6.957], [-0.005, 9.775, -6.938], [1.267, 5.362, -6.936], [0.004, 6.216, -6.892], [-3.781, 5.352, -6.896], [-1.259, 5.357, -6.893], [-2.521, 6.216, -6.89], [-3.787, 8.01, -5.68], [2.521, 3.557, -5.682], [5.024, 3.561, -5.673], [3.774, 4.458, -5.678], [0.015, 3.565, -5.678], [1.273, 4.456, -5.671], [-1.268, 7.996, -5.654], [-2.51, 3.579, -5.654], [-2.526, 7.12, -5.654], [-0.003, 7.122, -5.651], [-1.249, 4.45, -5.655], [1.259, 8.009, -5.652], [-1.261, 8.907, -4.41], [0.007, 2.672, -4.415], [1.262, 1.781, -4.414], [2.52, 6.227, -4.41], [-1.255, 1.784, -4.41], [2.52, 2.675, -4.413], [-0.003, 9.795, -4.408], [1.259, 5.343, -4.404], [-0.002, 6.23, -4.398], [-2.522, 6.23, -4.395], [-1.259, 5.342, -4.396], [-3.779, 5.342, -4.399], [-2.518, 7.121, -3.147], [1.259, 8.011, -3.147], [2.518, 3.561, -3.147], [-3.777, 8.011, -3.147], [0.0, 3.561, -3.147], [3.777, 4.451, -3.147], [0.0, 7.121, -3.147], [-1.259, 4.451, -3.147], [0.0, 0.0, -3.147], [-1.259, 8.011, -3.147], [-2.518, 3.561, -3.147], [1.259, 4.451, -3.147], [-1.259, 8.902, -1.888], [-2.518, 6.231, -1.888], [3.777, 5.341, -1.888], [2.518, 2.67, -1.888], [1.259, 5.341, -1.888], [0.0, 2.67, -1.888], [-3.777, 5.341, -1.888], [0.0, 6.231, -1.888], [1.259, 1.78, -1.888], [0.0, 9.792, -1.888], [-1.259, 5.341, -1.888], [2.518, 6.231, -1.888], [0.0, 0.0, -0.629], [-1.259, 8.011, -0.629], [0.0, 3.561, -0.629], [3.777, 4.451, -0.629], [-2.518, 3.561, -0.629], [1.259, 4.451, -0.629], [-2.518, 7.121, -0.629], [1.259, 8.011, -0.629], [2.518, 3.561, -0.629], [1.259, 0.89, -0.629], [0.0, 7.121, -0.629], [-1.259, 4.451, -0.629], [1.259, 1.78, 0.629], [0.0, 9.792, 0.629], [1.259, 5.341, 0.629], [0.0, 2.67, 0.629], [-1.259, 5.341, 0.629], [2.518, 6.231, 0.629], [-1.259, 8.902, 0.629], [-2.518, 6.231, 0.629], [-1.259, 1.78, 0.629], [2.518, 2.67, 0.629], [-3.777, 5.341, 0.629], [0.0, 6.231, 0.629], [2.518, 3.561, 1.888], [1.259, 0.89, 1.888], [-2.518, 3.561, 1.888], [1.259, 4.451, 1.888], [0.0, 7.121, 1.888], [-1.259, 4.451, 1.888], [0.0, 0.0, 1.888], [-1.259, 8.011, 1.888], [0.0, 3.561, 1.888], [3.777, 4.451, 1.888], [-2.518, 7.121, 1.888], [1.259, 8.011, 1.888], [-1.259, 1.78, 3.147], [2.518, 2.67, 3.147], [-1.259, 5.341, 3.147], [2.518, 6.231, 3.147], [-3.777, 5.341, 3.147], [0.0, 6.231, 3.147], [1.259, 1.78, 3.147], [0.0, 9.792, 3.147], [1.259, 5.341, 3.147], [0.0, 2.67, 3.147], [-1.259, 8.902, 3.147], [-2.518, 6.231, 3.147], [-0.002, 0.004, 4.409], [-1.263, 4.453, 4.393], [-2.521, 3.562, 4.403], [1.255, 8.012, 4.406], [2.518, 3.566, 4.408], [-3.776, 8.01, 4.41], [3.777, 4.454, 4.409], [-0.002, 3.564, 4.404], [-2.518, 7.125, 4.406], [-0.004, 7.127, 4.405], [1.256, 4.45, 4.408], [-1.262, 8.016, 4.412], [-1.263, 5.341, 5.64], [-1.256, 1.782, 5.665], [1.252, 8.906, 5.671], [2.515, 6.226, 5.658], [1.257, 5.345, 5.674], [-2.524, 6.231, 5.659], [-0.006, 6.232, 5.659], [-0.004, 9.796, 5.671], [1.261, 1.782, 5.678], [2.514, 2.677, 5.675], [0.006, 2.668, 5.662], [-1.262, 8.91, 5.676], [-1.26, 4.419, 6.872], [-0.004, 3.576, 6.924], [2.514, 7.126, 6.914], [-0.007, 7.128, 6.939], [1.255, 7.995, 6.924], [-2.512, 7.13, 6.939], [1.262, 4.44, 6.935], [3.774, 4.44, 6.929], [-3.784, 8.001, 6.942], [-0.004, 0.006, 6.951], [2.521, 3.58, 6.951], [-1.26, 8.009, 6.951], [-1.247, 5.326, 8.024], [-1.258, 1.832, 8.098], [-2.48, 6.142, 8.12], [-0.024, 6.147, 8.132], [-0.025, 2.671, 8.146], [-1.282, 8.916, 8.183], [2.523, 6.215, 8.136], [1.27, 5.356, 8.215], [1.237, 1.864, 8.191], [-3.766, 5.341, 8.193], [0.019, 9.773, 8.179], [2.51, 2.666, 8.175], [-3.411, 7.361, 9.724], [1.045, 7.136, 9.836], [1.23, 3.582, 10.071], [-1.354, 5.144, 10.102], [-1.115, 9.631, 10.263], [-1.344, 1.982, 10.227], [-3.765, 5.517, 12.201], [-1.306, 7.342, 12.188], [-0.63, 3.717, 12.742], [3.003, 3.828, 12.778], [1.036, 1.28, 12.723], [1.304, 6.201, 12.795], [-0.658, 9.132, 14.638], [-1.924, 5.559, 14.674], [-1.309, 2.007, 15.214], [1.199, 3.792, 15.262], [0.953, 6.822, 15.693], [-3.559, 7.877, 15.643], [-1.07, 4.278, 17.287], [3.491, 3.29, 17.262], [-3.822, 5.583, 17.656], [-1.311, 7.352, 17.655], [1.794, 5.465, 18.364], [0.623, 2.095, 18.334], [3.739, 2.916, 20.165], [-3.097, 7.229, 20.134], [-1.301, 4.7, 20.176], [0.491, 7.501, 20.131], [1.808, 5.428, 21.74], [0.621, 2.199, 21.725]]}}], "notes_on_the_results": {"notes": ["the search could add or remove atoms at the chemical potentials given, as if from a reservoir, and the interface energy includes what that gained; had the two crystals been their only source, with pure elements left over, the same cells would give 2.98 J/m², or less if those elements reacted in turn"]}, "run_times": ["structure search with the learned potential PET-MAD (208 atoms): 1,186 s on 16 vCPUs (AMD EPYC).", "r²SCAN relaxation in our DFT code (208 atoms): 501 s on 16 vCPUs (Intel Xeon).", "r²SCAN single point in our DFT code (208 atoms): 860 s on 16 vCPUs (Intel Xeon)."]}